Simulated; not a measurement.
{"formula": "Mn2VCl6", "space_group": "C2/m", "property": "Bader charges", "method": {"name": "r²SCAN+U+rVV10 (U = 1.7 eV on Mn and 1 eV on V), with Bader's analysis of the density", "program": "our DFT code", "known_error": "In our tests on over 100 crystals, our DFT code's and VASP's mean charges of an element differed by 0.01 e in the median, and by about 0.3 e at most, in perchlorates, where our DFT code's match a calculation with all the electrons."}, "notes": ["A Bader charge is not an oxidation state: in a salt it's usually smaller, and in an alloy it also counts how the atoms share the space.", "Our own script averages the atoms' charges, and gives any maximum of the density on a bond between two like atoms of a non-metal or metalloid to those atoms.", "The remaining notes are on the crystal's structure and ground state.", "In our tests on five chlorides and bromides, the gap in r²SCAN with a U was up to 1.5 eV too narrow.", "r²SCAN+U+rVV10 can choose the wrong magnetic order, or give one to a crystal that really has none."], "caution": "The crystal's structure or ground state is in some doubt; see the notes after the results.", "structure": {"cell": {"a": 15.672, "b": 3.668, "c": 7.181, "beta": 101.99}, "sites": [["Mn", "4i", 0.3345, 0, 0.67], ["V", "2a", 0, 0, 0], ["Cl", "4i", 0.1628, 0, 0.0848], ["Cl", "4i", 0.1684, 0, 0.5759], ["Cl", "4i", 0.4997, 0, 0.7624]], "relaxed_in": "r²SCAN+U+rVV10 (U = 1.7 eV on Mn and 1 eV on V)", "starting_structure": "a calculated one from the Alexandria database"}, "values": {"mean_charges_e": {"Mn": 1.45, "V": 1.44, "Cl": -0.72}, "mean_basin_volumes_Å3": {"Mn": 11.1, "V": 11.3, "Cl": 28.0}}, "ground_state": {"method": "r²SCAN+U+rVV10", "program": "our DFT code", "energy_above_hull_meV_per_atom": 0, "magnetic_order": "antiferromagnetic", "kind_of_order_is_decided_in_this_method": false}, "notes_on_the_results": {"notes": ["The remaining notes are on the crystal's structure and ground state.", "The magnetic order is undecided, since the lowest states are too close to rank with confidence.", "The gap depends on the order: in r²SCAN+U+rVV10 and on the same k-points, another state, with a net moment of 7.0 μB per formula unit, has a gap that is 0.09 eV narrower."]}, "run_times": {"this_property": ["Our DFT code, r²SCAN+U+rVV10 single point with Bader charges (18 atoms, 96 k-points, spin-polarised): 15 s on 16 vCPUs (AMD EPYC)."]}}